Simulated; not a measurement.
{"formula": "Zr2TiSnO8", "space_group": "P2", "property": "orbital make-up of the electronic states", "method": {"name": "r²SCAN, with Löwdin's projections of the states", "program": "our DFT code", "known_error": "In our tests on 61 crystals, our DFT code and VASP agreed within 0.05 eV on a centre and 1 point on a share nine times in ten, but another choice of orbitals often changes a share by 10 to 60% of itself, and typically moves a centre by 0.1 eV, or by 0.3 for an early metal's d and 0.7 for a metal's p."}, "notes": ["Our DFT code projects the states on free atoms' orbitals, made orthogonal by Löwdin's method, and our own script averages over energy, so counts and shares are approximate.", "A shell's centre is the mean energy of the middle 80% of its filled states, over all its element's atoms, and its marks are the means around their 10% and 90% points. Its count includes its share of the bonds, so a formally empty shell has one too.", "What a shell has below the lowest energy that is counted, as in the 2s bands of N, O and F, is left out, so its count can be short.", "Energies are from the valence-band top, and states are counted down to −12 eV, or −17 for Sn 5s. A shell may have gaps between its marks, so its centre is a mean and needn't be a level. Weight in a distant band can pull a mark far out, and the centre too.", "The shares of the highest filled and the lowest empty state are means over any states that are degenerate with them. Those within 0.3 eV can differ, since a flatter band nearby can outweigh that state.", "The rest of the states lies in shells that aren't named, such as most elements' outer s, or in no orbital, as between the atoms. Most metals' empty p shells aren't projected on, so their neighbours' counts and shares take in part of that weight.", "These states are calculated without spin–orbit coupling, which would split Sn 5p.", "The remaining notes are on the crystal's structure and ground state.", "In a wide-gap oxide of Ti, V, Nb, Ta, Mo or W, the gap in r²SCAN is typically 0 to 15% below the measured edge of absorption, by our tests."], "structure": {"cell": {"a": 4.824, "b": 5.693, "c": 5.15, "beta": 90.73}, "sites": [["Zr", "1a", 0, 0, 0], ["Zr", "1d", 0.5, 0.1359, 0.5], ["Ti", "1b", 0, 0.6456, 0.5], ["Sn", "1c", 0.5, 0.5064, 0], ["O", "2e", 0.2189, 0.9277, 0.6696], ["O", "2e", 0.2297, 0.7189, 0.1882], ["O", "2e", 0.2558, 0.4471, 0.6658], ["O", "2e", 0.2825, 0.2262, 0.1675]], "relaxed_in": "r²SCAN", "starting_structure": "a calculated one from the Materials Project"}, "values": {"filled_shells": {"Zr 4d": {"electrons_per_atom": 1.7, "centre_eV": -3.0, "lower_mark_eV": -4.5, "upper_mark_eV": -1.1}, "Ti 3d": {"electrons_per_atom": 1.9, "centre_eV": -2.81, "lower_mark_eV": -4.4, "upper_mark_eV": -1.0}, "Sn 5s": {"electrons_per_atom": 0.6, "centre_eV": -6.19, "lower_mark_eV": -6.4, "upper_mark_eV": -4.2}, "Sn 5p": {"electrons_per_atom": 0.8, "centre_eV": -3.79, "lower_mark_eV": -4.5, "upper_mark_eV": -1.8}, "O 2p": {"electrons_per_atom": 4.9, "centre_eV": -2.04, "lower_mark_eV": -4.2, "upper_mark_eV": -0.4}}, "shares_within_0.3_eV_of_the_valence_band_top_percent": {"O 2p": 96, "Zr 4d": 1, "Ti 3d": 1, "the rest": 2}, "shares_within_0.3_eV_of_the_conduction_band_bottom_percent": {"Ti 3d": 70, "Sn 5s": 10, "O 2p": 9, "Zr 4d": 6, "Sn 5p": 1, "the rest": 4}, "shares_of_the_highest_filled_state_percent": {"O 2p": 99, "the rest": 1}, "shares_of_the_lowest_empty_state_percent": {"Ti 3d": 65, "Sn 5s": 13, "O 2p": 9, "Zr 4d": 7, "Sn 5p": 1, "the rest": 4}}, "ground_state": {"method": "r²SCAN", "program": "our DFT code", "energy_above_hull_meV_per_atom": 52, "magnetic_order": "none"}, "run_times": {"this_property": ["Our DFT code, r²SCAN single point with density of states (12 atoms, 5×5×5 k-mesh, 1,320-point k-mesh for the density of states): 31 s on 16 vCPUs (AMD EPYC)."]}}